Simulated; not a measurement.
{"what": "The passage of one Na atom through monolayer 1T-TiS₂ with two S vacancies, one in each face and as close as they can be.", "series": ["Metals through monolayer 1T-TiS₂ with two S vacancies, one in each face and as close as they can be (the metal changes)", "Na through openings in monolayer 1T-TiS₂ (the opening changes)", "Na through sheets with two chalcogen vacancies, one in each face and as close as they can be (the sheet changes)"], "method": "Plane-wave PAW DFT in our DFT code, with a smooth cutoff about 360 eV, Gaussian smearing of 0.05 eV, a dipole correction and a search for lower electronic states at each minimum and top. Structures, and every value that names no other method, are from r²SCAN+rVV10 on a shifted 2×2 k-mesh, at its own lattice constant. The values of HSE06+rVV10, rev-vdW-DF2, RPBE are single points at those structures, and not their own minima or saddles. HSE06's rVV10 has our DFT code's own fitted damping. RPBE has no dispersion. Each value under energies includes the change that r²SCAN+rVV10 gave on a shifted 4×4 k-mesh. The periodic cell is neutral, with one guest, and the sheet free-standing, with no substrate, metal film or field. Energies are static, with no zero-point or thermal terms, and with collinear spin and no spin–orbit coupling.", "search": "The learned potential PET-MAD-S 1.6 proposed the structures: it dropped the atom on up to ten spots of each face (or of one, where they're alike) and put it at 16 random places in the sheet, all within 3.2 Å of the defect's middle, and relaxed 7 ways through, of which 2 had their minima relaxed in DFT. The minima and tops given here were then relaxed in r²SCAN+rVV10, with every atom free and the cell fixed, the tops by a climbing elastic band. The atom was also dropped into the widest channel in r²SCAN+rVV10 itself. The path is the lowest over all those hops, which may be joined through copies by symmetry. Hops that looked far lower than the highest weren't climbed. No path was tried on which the atom stays behind in place of one of the sheet's, so a lower route may exist.", "lab_check": "The barriers are unchecked, as we found no measured one for a metal's passage through a known opening. Against related measurements, mostly on supported sheets or bulk crystals, r²SCAN+rVV10 missed two of our marks. Taking a top under the free atom's energy plus 0.3 eV as passable, it gave 4 of 5 reported outcomes (3 of them inferred with DFT's help), but not the only one that was blocked, Au at bilayer silica. For K on graphene it gave a binding 46% (0.46 eV) stronger, and a height just over 7% lower, than those on graphite, against marks of 25% and 7%. It met our marks on 6 bond lengths in graphene's holes (1.2% off on average; 4 are EXAFS fits of N-doped carbon powders) and on adatoms' sites and magnetism (5 of 6 right, but not Co's site).", "known_errors": "The search can miss a lower path or minimum. A second one, with other random starts and twice the effort, moved 5 of 58 random cases' barriers by over 0.1 eV: one down by 0.4 eV (53%), and four up by 8 to 14%. Another learned potential led DFT to a barrier over 0.1 eV lower in 2 of 27 (by 4 to 5%), and to such a deeper minimum in 1 of 28 (by 7% of its binding). Cells about twice as large moved 10 barriers by 0.05 eV on average (1.5% of their mean, but 45% of the smallest), and their binding energies by up to 7%, though the cases that depend most on the k-mesh weren't among them. In 4 cases VASP, on the same structures, differed by up to 0.02 eV in the barrier (at most 8%) and up to 0.13 eV in the binding energy (29% of that one).", "definitions": "A minimum counts if the guest has pulled none of the sheet's atoms from its place and lies within 4.0 Å of the defect's axis, or else only where no other was found. A landing is the lowest such one that an atom dropped from that side relaxed into, which can lie within the sheet, or at which the proposed paths stopped at over 1.9 Å from the middle on that side, if the way from there has the same top. A barrier is the path's top over that landing, so it leaves out the energy to get away again afterwards. The binding energy is the free atom's and the empty sheet's, less that of the deepest minimum that counts, which needn't lie on the path. A height is over the sheet's middle plane, as that lies about the atom. The solid metal is bcc Na.", "empty_sheet": {"cell": "Ti16S30", "unstrained_lattice_constant_A": 3.411, "faces_are_alike": true, "widest_straight_channel_radius_to_the_nuclei_A": 2.22, "cell_moment_muB": {"r²SCAN+rVV10": 4.0, "HSE06+rVV10": 4.0, "rev-vdW-DF2": 3.29, "RPBE": 3.78}, "work_function_of_the_upper_face_eV": 5.61, "about": "This is the lowest form that was found from starts near the plain cut. One whose atoms have hopped to other sites could be lower.", "largest_move_as_the_opening_relaxed_A": 0.51}, "free_atom_moment_muB": {"r²SCAN+rVV10": 1.0, "HSE06+rVV10": 1.0, "rev-vdW-DF2": 1.0, "RPBE": 1.0}, "outcome": "In r²SCAN+rVV10 the cell's moment is 5 μB at the upper landing and 3 at the top, so the barrier assumes that the spin changes freely on the way. In its deepest minimum the guest has opened a bond of the sheet, and pushed one S 1.8 Å from its site. That minimum still counts, as each atom keeps at least half of its bonds.", "energies": {"barrier_from_above_eV": {"r²SCAN+rVV10": 2.08, "HSE06+rVV10": 1.92, "rev-vdW-DF2": 1.95, "RPBE": 1.97}, "top_over_the_free_atom_eV": {"r²SCAN+rVV10": -0.91, "HSE06+rVV10": -0.99, "rev-vdW-DF2": -0.78, "RPBE": -0.56}, "deepest_minimum_over_the_solid_metal_eV": {"r²SCAN+rVV10": -1.86}, "top_over_the_solid_metal_eV": {"r²SCAN+rVV10": 0.22}, "deepest_minimum_over_an_adatom_on_the_perfect_sheet_eV": {"r²SCAN+rVV10": 0.07, "HSE06+rVV10": -0.13, "rev-vdW-DF2": 0.1, "RPBE": 0.06}, "top_over_an_adatom_on_the_perfect_sheet_eV": {"r²SCAN+rVV10": 2.15, "HSE06+rVV10": 1.79, "rev-vdW-DF2": 2.04, "RPBE": 2.03}}, "rates": {"about": "log₁₀ of the passages a second of an atom at the upper landing, by Arrhenius's law with an assumed, and not calculated, attempt frequency of 10¹³ per second. It leaves out getting away on the far side, and the atom's leaving by easier ways.", "at_100_C": {"r²SCAN+rVV10": -15.1, "HSE06+rVV10": -12.9, "rev-vdW-DF2": -13.3, "RPBE": -13.6, "spread_in_decades": 2.2}, "at_400_C": {"r²SCAN+rVV10": -2.6, "HSE06+rVV10": -1.4, "rev-vdW-DF2": -1.6, "RPBE": -1.7, "spread_in_decades": 1.2}}, "landing_from_above": {"height_A": 2.86, "nearest_neighbours_A": {"S": [2.8, 2.82, 3.01], "Ti": [3.52, 3.55]}, "guest_hirshfeld_moment_muB": 0.01, "guest_bader_charge_e": 0.91, "sheet_bonds_opened": ["S–Ti from 2.51 to 4.14 Å"], "sheet_bonds_made": ["S–Ti from 4.42 to 2.49 Å"], "largest_move_of_a_sheet_atom_A": 1.83, "cell_moment_muB": {"r²SCAN+rVV10": 4.99, "HSE06+rVV10": 1.0, "rev-vdW-DF2": 1.8, "RPBE": 0.0}, "about_the_moments": "On so coarse a k-mesh a hybrid can give a sheet with little or no gap a false moment.", "work_function_of_the_upper_face_eV": 5.5}, "top_of_the_path": {"height_A": -0.73, "nearest_neighbours_A": {"S": [2.8], "Ti": [2.93, 3.29, 3.29]}, "guest_hirshfeld_moment_muB": 0.0, "guest_bader_charge_e": 0.86, "sheet_bonds_opened": ["S–Ti from 2.30 to 4.41 Å"], "sheet_bonds_made": ["S–Ti from 3.79 to 2.25 Å"], "largest_move_of_a_sheet_atom_A": 2.12, "cell_moment_muB": {"r²SCAN+rVV10": 3.0, "HSE06+rVV10": 3.0, "rev-vdW-DF2": 2.88, "RPBE": 2.99}, "work_function_of_the_upper_face_eV": 5.3, "energy_of_bending_the_sheet_alone_eV": 1.91}, "path": {"about": "From above to below, in r²SCAN+rVV10, without the finer mesh. Energies count from the landing from above, and the images' include the smearing's entropy.", "steps": [{"minimum_eV": 0.0, "height_A": 2.86, "nearest_neighbours_A": {"S": [2.8, 2.82, 3.01], "Ti": [3.52, 3.55]}}, {"hop": "a copy of another by symmetry", "top_eV": 1.6, "images_height_A": [2.86, 2.87, 2.88, 2.92, 2.7, 2.61, 2.5], "images_eV": [0.0, 0.43, 0.49, 0.52, 1.04, 1.61, 1.59], "images_cell_moment_muB": [5.0, 5.0, 5.0, 5.0, 5.0, 3.0, 3.0]}, {"minimum_eV": 1.58, "height_A": 2.5, "nearest_neighbours_A": {"S": [2.68, 2.84]}}, {"hop": "a copy of another by symmetry", "top_eV": 2.08, "images_height_A": [2.5, 0.76, -0.73, -2.19, -2.18, -3.03, -3.08, -3.21, -3.31], "images_eV": [1.59, 1.99, 2.09, 1.95, 0.9, 0.45, 0.5, 0.47, 0.25], "images_cell_moment_muB": [3.0, 3.0, 3.0, 3.0, 1.0, 1.0, 1.0, 1.0, 1.0], "its_dips_relaxed": [{"minimum_eV": 0.17, "height_A": -3.36, "nearest_neighbours_A": {"S": [2.71, 2.73, 2.81], "Ti": [3.42]}}]}, {"minimum_eV": 0.25, "height_A": -3.31, "nearest_neighbours_A": {"S": [2.78, 2.79, 2.79], "Ti": [3.27]}}, {"hop": "not climbed, as it looked far lower than the highest"}, {"minimum_eV": 0.0, "height_A": -2.86, "nearest_neighbours_A": {"S": [2.8, 2.82, 3.01], "Ti": [3.52, 3.55]}}], "crosses_this_far_from_the_axis_A": 0.8, "higher_paths_tops_eV": [2.46]}, "structures": {"about": "Cartesian positions in Å, from r²SCAN+rVV10, of the guest and of 24 of the sheet's atoms about its way.", "cell": [[13.645, 0.0, 0.0], [-6.822, 11.817, 0.0], [0.0, 0.0, 17.0]], "empty": ["Ti -1.10 1.92 0.00", "S -0.89 3.58 1.48", "S -2.65 2.56 -1.48", "Ti 2.64 -4.57 0.00", "Ti 1.10 -1.92 0.00", "S 2.65 -2.56 1.48", "S 0.89 -3.58 -1.48", "Ti 2.85 1.65 -0.14", "S 4.23 0.52 1.38", "S 2.38 -0.47 -1.25", "Ti 0.89 4.48 -0.01", "S 2.57 3.41 1.38", "S 0.79 2.30 -1.25", "Ti 4.32 -1.47 -0.01", "S 4.27 -3.44 -1.43", "S -4.38 -2.52 1.50", "Ti -4.32 1.47 0.01", "S -2.38 0.47 1.25", "S -4.23 -0.52 -1.38", "Ti -0.89 -4.48 0.01", "S 0.85 -5.42 1.43", "Ti -2.85 -1.65 0.14", "S -0.79 -2.30 1.25", "S -2.57 -3.41 -1.38"], "landing_from_above": ["Na 1.65 -0.16 2.53", "Ti -1.15 1.67 0.22", "S -0.87 3.46 1.58", "S -2.65 2.42 -1.27", "Ti 2.61 -4.62 -0.08", "Ti 1.32 -1.80 -0.56", "S 2.52 -2.48 1.24", "S 0.85 -3.70 -1.64", "Ti 2.80 1.61 -0.32", "S 4.11 0.45 1.29", "S 2.72 -0.46 -1.69", "Ti 0.85 4.42 0.02", "S 2.54 3.28 1.36", "S 0.69 2.25 -1.20", "Ti 4.42 -1.54 -0.13", "S 4.33 -3.55 -1.46", "S -4.35 -2.51 1.63", "Ti -4.40 1.51 0.23", "S -2.74 0.59 1.71", "S -4.26 -0.48 -1.23", "Ti -0.87 -4.78 -0.18", "S 0.80 -5.38 1.36", "Ti -2.89 -1.37 0.31", "S -0.43 -0.71 0.43", "S -2.45 -3.25 -1.09"], "top_of_the_path": ["Na 0.05 -0.84 -0.77", "Ti -1.22 1.96 0.38", "S -0.94 3.72 1.73", "S -2.64 2.51 -1.25", "Ti 2.43 -4.69 -0.01", "Ti 2.42 -2.36 -1.60", "S 2.39 -2.27 0.65", "S 0.62 -3.69 -1.74", "Ti 2.88 1.66 -0.22", "S 4.16 0.50 1.31", "S 2.87 -0.19 -1.90", "Ti 0.83 4.45 0.13", "S 2.57 3.34 1.39", "S 0.64 2.02 -0.98", "Ti 4.51 -1.27 -0.17", "S 4.34 -3.51 -1.65", "S -4.48 -2.59 1.67", "Ti -4.35 1.50 0.21", "S -2.44 0.43 1.55", "S -4.14 -0.51 -1.18", "Ti -1.01 -4.35 0.08", "S 0.78 -5.34 1.44", "Ti -2.88 -1.69 0.43", "S -0.86 -2.43 1.35", "S -2.67 -3.36 -1.27"]}, "run_times": ["relaxation with r²SCAN+rVV10 in our DFT code (3 atoms): 6 s on 8 vCPUs (AMD EPYC).", "starting structures, relaxed by the learned potential PET-MAD-S 1.6 (46 atoms): 52 s on 4 vCPUs (AMD EPYC).", "r²SCAN+rVV10 relaxations in our DFT code, with searches for lower electronic states, 25 runs (46 to 47 atoms): 158 to 451 s each on 16 vCPUs (AMD EPYC).", "a search for resting places and paths, by the learned potential PET-MAD-S 1.6 (47 atoms): 647 s on 8 vCPUs (AMD EPYC).", "r²SCAN+rVV10 climbing elastic band in our DFT code, with a search for lower electronic states at its top, 3 runs (47 atoms): 648 to 1,107 s each on 16 vCPUs (AMD EPYC).", "single points in our DFT code, with searches for lower electronic states, by r²SCAN+rVV10, rev-vdW-DF2, RPBE, 4 runs (1 to 47 atoms): 26 to 559 s each on 16 vCPUs (AMD EPYC).", "HSE06+rVV10 single point in our DFT code, started from r²SCAN+rVV10's, with searches for lower electronic states, 3 runs (46 to 47 atoms): 54 to 72 s each on one H200.", "single points in our DFT code, with searches for lower electronic states, by r²SCAN+rVV10 (46 atoms): 166 s on 16 vCPUs (AMD EPYC).", "HSE06+rVV10 single point in our DFT code, started from r²SCAN+rVV10's, with searches for lower electronic states (1 atoms): 19 s on one H100.", "r²SCAN+rVV10 relaxation of the solid metal in our DFT code (1 atoms): 7 s on 8 vCPUs (AMD EPYC)."]}